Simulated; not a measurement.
{"material": "amorphous B₅₈H₃₃Si₉ at 1.526 g/cm³", "nominal_atomic_percent": {"B": 58.0, "H": 33.0, "Si": 9.0}, "how_its_cells_were_made": "Learned potentials (NEPs) cooled 6 melts of about 130 atoms (starting temperature 2000 to 2500 K) at 4.7 to 71 K/ps, at the stated density. Of several coolings of each, the amorphous one of lowest energy was annealed by the learned potential PET-MAD. The amorphous ones were 6 from NEP89. VASP, in r²SCAN+rVV10 without spin, then relaxed each glass's atoms at 0 K. Springs hindered gas molecules from forming while it was hot. The density is an input. So fast a quench leaves far more dangling bonds than a real film has, and the composition may really crystallise or unmix.", "cells": 5, "density": {"method": "It's an input.", "g_per_cm3": 1.53}, "pressure": {"method": "The static pressure at that density, in r²SCAN+rVV10 by our DFT code.", "known_error": "It was within 1.5 GPa of VASP's in 19 films. It depends on the quench, and isn't a prediction of a deposited film's stress.", "gpa": -1.2}, "thermal_conductivity": {"method": "Calculated by the harmonic theory of Allen and Feldman, in r²SCAN+rVV10 without spin, by our plane-wave PAW DFT code. That relaxed each cell's atoms again at its volume, to 0.003 eV/Å, and found its force constants by perturbation theory, at 500 eV and the k-point (¼, ¼, ¼). They were interpolated to 4×4×4 wavevectors, with the long-ranged forces of the Born charges. Those forces are left out in cells 2, 3 and 5, where the filled and empty levels at that k-point, which may be a defect's, lie within 0.5 eV, and the levels there are smeared by 0.05 eV. A mode's diffusivity sums its couplings to the others by the heat flux, and we gave that sum's delta function a Gaussian's standard deviation of 1.8 to 2 meV, which is four spacings of the lower half of the modes. The modes have Bose–Einstein statistics, and the structure is frozen at every temperature. Anharmonicity, the long free paths of sound waves, any electrons' heat and a film's interfaces are left out.", "known_error": "It failed its check, and can read far too low. For 17 films of silicon nitride, silicon and carbon at room temperature, it gave a median 0.7 of the measured value, and 0.4 to 1.0 for eight in ten. It told them apart no better than one constant does. Hydrogenated silicon came out at a third of the measured value, and a bulk diamond-like carbon at under a tenth. Three carbon films read 0.8 to 1.5 at room temperature, and 0.4 to 0.9 at 100 K.", "numerical_tests": "In tests on ten networks' cells, more k-points moved the value at 300 K by 1% or less, and the Born charges' forces by up to 3%. Twice the atoms raised silicon's by 11%. VASP's force constants, with our own sum, agreed within about 1% in one cell.", "cautions": ["Some of these results are doubtful; see the notes after them."], "at_300_k_w_per_m_k": 0.404, "its_standard_error_over_the_cells": 0.01, "by_cell_at_300_k_w_per_m_k": {"1": 0.376, "2": 0.44, "3": 0.41, "4": 0.381, "5": 0.411}, "thermal_diffusivity_at_300_k_mm2_per_s": 0.221, "by_temperature_w_per_m_k": {"100 K": 0.206, "150 K": 0.278, "200 K": 0.331, "250 K": 0.372, "300 K": 0.404, "400 K": 0.448, "500 K": 0.475, "600 K": 0.492}, "notes_on_the_results": {"cautions": ["In cells 2, 3, 4 and 5, halving or doubling the Gaussian changes the value at 100 K by 11 to 15%."]}}, "minimum_thermal_conductivity": {"method": "Cahill and Pohl's formula, for comparison, with the speeds of sound from Voigt's averages of VASP's r²SCAN+rVV10 elastic constants. For those a learned potential proposed how the ions follow a strain.", "known_error": "For 17 films, the value at 300 K was a median 0.75 of the measured one, and 0.55 to 1.5 for eight in ten. It told them apart no better than one constant does.", "longitudinal_and_transverse_speeds_km_per_s": [6.97, 4.27], "at_300_k_w_per_m_k": 1.5, "at_high_temperature_w_per_m_k": 1.9}, "thermodynamics": {"method": "Our harmonic sums over the same r²SCAN+rVV10 modes of our DFT code, at constant volume.", "known_error": "They weren't checked against measurements. They leave out anharmonicity, expansion, the glass transition and the configurational entropy.", "heat_capacity_j_per_g_k": {"100 K": 0.251, "150 K": 0.466, "200 K": 0.715, "250 K": 0.967, "300 K": 1.2, "400 K": 1.56, "500 K": 1.81, "600 K": 1.98}, "vibrational_entropy_at_300_k_j_per_k_and_mole_of_atoms": 7.62, "zero_point_energy_mev_per_atom": 160.0}, "vibrations": {"method": "Our sums over the same harmonic r²SCAN+rVV10 modes and Allen–Feldman diffusivities of our DFT code, with the cells pooled. A participation ratio is 1 where all atoms share a mode's energy equally.", "known_error": "They weren't checked against measurements. In four cells of various glasses, VASP's wavenumbers agreed within about 5 cm⁻¹ (root mean square). So small a cell describes the lowest band poorly, and overstates a localised mode's participation ratio.", "columns": ["per cent of the modes", "their mean diffusivity in mm²/s", "per cent of the conductivity at 300 K", "their mean participation ratio at Γ", "per cent of the infrared intensity at Γ, by the Born charges of cells 1 and 4"], "by_wavenumber_per_cm": {"0 to 200": [7.0, 0.695, 48.8, 0.26, 3.0], "200 to 400": [11.8, 0.289, 30.0, 0.22, 6.7], "400 to 600": [16.0, 0.098, 10.4, 0.25, 6.3], "600 to 800": [21.8, 0.066, 6.4, 0.25, 12.6], "800 to 1000": [27.3, 0.058, 4.2, 0.2, 11.2], "1000 to 1200": [4.8, 0.026, 0.2, 0.09, 3.4], "1200 to 1400": [0.3, 0.0, 0.0, 0.01, 0.2], "1400 to 1600": [0.1, 0.0, 0.0, 0.01, 0.0], "1600 to 1800": [0.1, 0.036, 0.0, 0.01, 10.5], "1800 to 2000": [0.3, 0.012, 0.0, 0.01, 7.7], "2000 to 2200": [0.7, 0.004, 0.0, 0.01, 16.5], "2200 to 2400": [0.6, 0.002, 0.0, 0.01, 5.8], "2400 to 2600": [2.4, 0.002, 0.0, 0.01, 6.7], "2600 to 2800": [6.9, 0.004, 0.0, 0.01, 9.4], "2800 to 3000": [0.1, 0.0, 0.0, 0.01, 0.0]}}, "notes_on_the_results": {"remarks": ["At this density 1 of the 6 melts ended with a large hole, or with no network that runs through the cell in all three directions, and is left out."]}, "run_times": ["r²SCAN+rVV10 relaxation, perturbation theory with a field and Allen–Feldman sums in our DFT code, 2 runs (127 to 129 atoms): 734 to 910 s each on 16 vCPUs (AMD EPYC).", "r²SCAN+rVV10 relaxation, perturbation theory and Allen–Feldman sums in our DFT code, 3 runs (130 to 132 atoms): 561 to 666 s each on 16 vCPUs (AMD EPYC)."]}